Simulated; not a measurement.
{"formula": "BaCaAs2", "space_group": "P-6m2", "property": "phonon spectrum", "method": {"name": "harmonic phonons by finite displacements in r²SCAN+rVV10", "program": "The DFT code for the forces and phonopy 4.13 for the interpolation, with our own scripts for the force constants and sums", "known_error": "In our tests of r²SCAN on insulators without moments, the highest optical frequency at Γ, without any longitudinal shift, was typically 1.3% from the measured one (91 crystals) and the entropy at 298 K 1.2% (62), with nine in ten within about 6 and 4%, but one soft polar mode was 30% too low."}, "notes": ["The force constants are from frozen waves at 8 distinct wavevectors, on a superlattice that is at least 12 Å across.", "The band gap in r²SCAN+rVV10 is too small for Born charges, so the LO–TO splitting is left out near Γ, and the top of each band of modes may be too low. So may the highest frequency, and any gap between the bands may be too wide or not be real.", "The sums over the modes are given whether or not the crystal survives to each temperature, and leave out anharmonicity and thermal expansion.", "An instability between the calculated wavevectors could be missed, as could a weak one to a uniform strain.", "The Debye temperature is that of a Debye spectrum with the same mean frequency, and can lie far from the usual one, which rests on the sound waves.", "The dispersion's lines are in the reciprocal axes of the conventional cell, and run from Γ up to the wave that doubles the primitive cell. A point with * is interpolated, which is least sure for the lowest branches, and can make a real mode imaginary. Without the LO–TO splitting, its longitudinal modes may be too low at ζ = 0, and any interpolated point is less sure."], "caution": "Some of these results are doubtful; see the notes after them.", "values": {"has_imaginary_modes": false, "highest_frequency_cm-1": 237, "optical_frequencies_at_gamma_cm-1": [101, 101, 103, 103, 113, 188, 205, 205, 231], "frequencies_at_zone_boundary_cm-1": {"M": [60, 74, 94, 98, 100, 105, 112, 142, 174, 201, 204, 233], "A": [63, 63, 64, 64, 96, 108, 119, 119, 195, 206, 206, 237], "L": [66, 71, 77, 85, 118, 121, 123, 134, 178, 198, 198, 236]}, "dispersion_cm-1": {"(ζ, 0, 0)": {"ζ = 0": [0, 0, 0, 101, 101, 103, 103, 113, 188, 205, 205, 231], "ζ = 1/8*": [21, 26, 43, 102, 102, 104, 108, 112, 185, 205, 213, 231], "ζ = 1/4": [41, 49, 78, 102, 104, 105, 111, 117, 179, 203, 219, 235], "ζ = 3/8*": [55, 67, 95, 97, 101, 105, 113, 131, 175, 201, 213, 234], "ζ = 1/2": [60, 74, 94, 98, 100, 105, 112, 142, 174, 201, 204, 233]}, "(ζ, ζ, 0)": {"ζ = 0": [0, 0, 0, 101, 101, 103, 103, 113, 188, 205, 205, 231], "ζ = 1/6*": [55, 55, 82, 102, 106, 108, 112, 117, 177, 204, 217, 234], "ζ = 1/4": [74, 77, 90, 94, 106, 110, 116, 131, 173, 200, 204, 232], "ζ = 1/3*": [79, 87, 87, 92, 103, 110, 119, 136, 171, 196, 198, 232], "ζ = 1/2": [60, 74, 94, 98, 100, 105, 112, 142, 174, 201, 204, 233]}, "(0, 0, ζ)": {"ζ = 0": [0, 0, 0, 101, 101, 103, 103, 113, 188, 205, 205, 231], "ζ = 1/8*": [18, 18, 31, 95, 95, 109, 109, 115, 188, 205, 205, 232], "ζ = 1/4*": [34, 34, 60, 86, 86, 114, 114, 117, 190, 205, 205, 235], "ζ = 3/8*": [50, 50, 76, 76, 83, 114, 117, 117, 193, 205, 205, 237], "ζ = 1/2": [63, 63, 64, 64, 96, 108, 119, 119, 195, 206, 206, 237]}}, "density_of_states": {"bin_width_cm-1": 20, "percent_of_modes": [0, 1, 5, 14, 13, 22, 11, 0, 6, 6, 12, 8]}, "mean_frequency_cm-1": 132, "mean_frequency_by_element_cm-1": {"Ba": 87, "Ca": 179, "As": 131}, "debye_temperature_of_the_mean_frequency_K": 253, "widest_gap_cm-1": 29, "branch_groups": [{"branches": 8, "range_cm-1": [0, 142], "kinetic_energy_percent": {"As": 57, "Ba": 37}}, {"branches": 3, "range_cm-1": [171, 219], "kinetic_energy_percent": {"Ca": 78, "As": 20}}, {"branches": 1, "range_cm-1": [231, 237], "kinetic_energy_percent": {"As": 85, "Ca": 14}}], "zero_point_energy_meV_per_atom": 24.5, "vibrational_free_energy_meV_per_atom": {"50 K": 24, "100 K": 18, "200 K": -6, "298 K": -41, "600 K": -193, "1000 K": -455}, "vibrational_entropy_J_per_K_mol_atoms": {"50 K": 5.3, "100 K": 15.3, "200 K": 29.8, "298 K": 39.2, "600 K": 56.3, "1000 K": 68.9}, "isochoric_heat_capacity_J_per_K_mol_atoms": {"50 K": 10.1, "100 K": 18.4, "200 K": 22.9, "298 K": 24.0, "600 K": 24.7, "1000 K": 24.9}, "isochoric_specific_heat_at_298_K_J_per_g_K": 0.293, "mean_on_site_force_constant_N_per_m": {"Ba": 68, "Ca": 80, "As": 89}, "rms_displacement_along_one_axis_at_298_K_Å": {"Ba": 0.099, "Ca": 0.099, "As": 0.102}, "rms_displacement_along_one_axis_at_0_K_Å": {"Ba": 0.04, "Ca": 0.052, "As": 0.046}, "rms_displacement_by_axis_at_298_K_Å": {"Ba": {"c": 0.097, "perpendicular to c": 0.101}, "Ca": {"c": 0.102, "perpendicular to c": 0.098}, "As": {"c": 0.096, "perpendicular to c": 0.105}}}, "structure": {"cell": {"a": 4.751, "c": 6.362}, "sites": [["Ba", "1a", 0, 0, 0], ["Ca", "1d", "1/3", "2/3", 0.5], ["As", "2i", "2/3", "1/3", 0.3019]], "relaxed_in": "r²SCAN+rVV10", "starting_structure": "a calculated one from the Open Quantum Materials Database"}, "ground_state": {"method": "r²SCAN+rVV10", "program": "dft", "energy_above_hull_meV_per_atom": 2, "magnetic_order": "none"}, "notes_on_the_results": {"notes": ["With so small a gap the electrons are smeared by 0.15 eV, as a metal's are, which can put some of them across it.", "The zone's boundary is listed only where a wave doubles the cell. The softest mode there has 50% of its kinetic energy on Ba and 44% on As, and moves the atoms mostly perpendicular to c. Ba moves furthest.", "The remaining notes are on the crystal's structure and ground state.", "In r²SCAN+rVV10, a gap as narrow as this crystal's is often half the real one, or less."]}, "run_times": {"this_property": ["r²SCAN+rVV10 single point (4 atoms, 1,440 k-points): 18 s on 4 vCPUs (AMD EPYC).", "r²SCAN+rVV10 single point, 31 runs: from 20 s (4 atoms, 1,440 k-points) to 3.3 min (16 atoms, 360 k-points) on 16 vCPUs, summing to 39 min.", "phonopy, phonon spectrum and thermal properties from given force constants (4 atoms): 1 s on 4 vCPUs (Intel Xeon).", "phonopy, phonon density of states from given force constants (4 atoms): 2 s on 4 vCPUs (Intel Xeon).", "phonopy, phonon dispersion from given force constants (4 atoms): 2 s on 4 vCPUs (Intel Xeon).", "Together these used 11 vCPU-hours."]}}